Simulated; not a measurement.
{"formula": "Ca6Zn2Ga", "space_group": "Immm", "property": "plasma frequency and Fermi velocity", "method": {"name": "r²SCAN", "program": "The DFT code and BoltzTraP2 26.3.1", "known_error": "In our tests on 28 metals, its plasma frequencies missed the measured ones by 13% in the median and were mostly too high, most of all in the magnets Fe and FeSn, at 1.7 and 2.6 times the measured."}, "notes": ["BoltzTraP2 interpolated the bands from 1245 irreducible k-points. The sums over the Fermi surface are at 300 K, without spin–orbit coupling. The plasma frequency is Drude's, unscreened. All electrons are taken to have one mean free path λ, which isn't calculated. Correlations that make electrons heavier are left out.", "These are the figures of the magnetic order that is given, and can change much with that order.", "The remaining notes are on the crystal's structure and ground state.", "r²SCAN can give a metal moments that are too large, or that the real one lacks, and can choose the wrong order."], "caution": "The crystal's structure or ground state is in some doubt; see the notes after the results.", "structure": {"cell": {"a": 9.95, "b": 10.315, "c": 10.661}, "sites": [["Ca", "8l", 0, 0.3152, 0.2506], ["Ca", "8m", 0.1981, 0, 0.1649], ["Ca", "8n", 0.272, 0.325, 0], ["Zn", "4g", 0, 0.1632, 0], ["Zn", "4i", 0, 0, 0.3821], ["Ga", "2b", 0, 0.5, 0.5], ["Ga", "2d", 0.5, 0, 0.5]], "relaxed_in": "r²SCAN", "starting_structure": "a calculated one from the Alexandria database"}, "values": {"plasma_frequency_eV": 2.41, "rms_fermi_velocity_1e5_m_per_s": 3.53, "resistivity_times_mean_free_path_1e-16_ohm_m2": 32.9, "lowest_plasma_frequency_eV": 2.2, "highest_plasma_frequency_eV": 2.67, "resistivity_times_mean_free_path_along_best_axis_1e-16_ohm_m2": 27.0, "resistivity_times_mean_free_path_along_worst_axis_1e-16_ohm_m2": 38.0, "spin_polarisation_of_current_percent": 18}, "ground_state": {"method": "r²SCAN", "program": "dft", "energy_above_hull_meV_per_atom": 35, "magnetic_order": "ferromagnetic", "kind_of_order_is_decided_in_this_method": false}, "notes_on_the_results": {"notes": ["The plasma frequency is 2.67 eV along c, 2.35 along b and 2.20 along a, with a root mean square of 2.41.", "The resistivity times λ is 27.0 × 10⁻¹⁶ Ω m² along c, 36.0 along a and 38.0 along b, with a harmonic mean of 32.9.", "The mean plasma frequency is 1.86 eV for the majority spin and 1.54 eV for the minority spin, which add in squares. In these sums the two spins have 0.24 and 0.31 states per eV and atom, with root-mean-square velocities of 4.12 and 3.01 × 10⁵ m/s. With one relaxation time, the current's spin polarisation is 18%, in favour of the majority spin.", "The remaining notes are on the crystal's structure and ground state.", "The magnetic order is undecided, since no order with opposed spins was tried."]}, "run_times": {"this_property": ["r²SCAN single point with band energies, 10 runs (18 atoms, 192 k-points, spin-polarised): from 73 s (bands at 38 k-points) to 6.2 min (bands at 320 k-points) on 16 vCPUs, summing to 26 min.", "BoltzTraP2, band interpolation and Boltzmann transport, 5 runs (18 atoms): from 6 s (20 bands, 38 irreducible k-points) to 22 s (21 bands, 1,245 irreducible k-points) on 4 vCPUs (AMD EPYC), summing to 48 s.", "Together these used 7.0 vCPU-hours."]}}